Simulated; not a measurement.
{"formula": "VFe4Ni15", "space_group": "P4/mmm", "property": "orbital make-up of the electronic states", "method": {"name": "r²SCAN, with Löwdin's projections of the states", "program": "our DFT code", "known_error": "In our tests on 61 crystals, our DFT code and VASP agreed within 0.05 eV on a centre and 1 point on a share nine times in ten, but another choice of orbitals often changes a share by 10 to 60% of itself, and typically moves a centre by 0.1 eV, or by 0.3 for an early metal's d and 0.7 for a metal's p."}, "notes": ["Our DFT code projects the states on free atoms' orbitals, made orthogonal by Löwdin's method, and our own script averages over energy, so counts and shares are approximate.", "A shell's centre is the mean energy of the middle 80% of its filled states, over all its element's atoms, and its marks are the means around their 10% and 90% points. Its count includes its share of the bonds, so a formally empty shell has one too.", "Energies are from the Fermi level, and states are counted down to −12 eV, or −17 for V 3d. A shell may have gaps between its marks, so its centre is a mean and needn't be a level. Weight in a distant band can pull a mark far out, and the centre too.", "Densities of states are of both spins, and are converged to about 5%, except beside narrow peaks and in dips. Those at the Fermi level are averaged over about 0.1 eV, so beside a steep edge they take in its tail.", "The rest of the states lies in shells that aren't named, such as most elements' outer s, or in no orbital, as between the atoms. Most metals' empty p shells aren't projected on, so their neighbours' counts and shares take in part of that weight.", "The remaining notes are on the crystal's structure and ground state.", "r²SCAN puts the magnetic metals Cr, Fe and Co too low in energy beside many of their compounds, so one that has been made can seem unstable, most of all where that element is among its competing phases.", "r²SCAN can give a metal moments that are too large, or that the real one lacks, and can choose the wrong order."], "caution": "The crystal's structure or ground state is in some doubt; see the notes after the results.", "structure": {"cell": {"a": 3.513, "c": 17.6}, "sites": [["V", "1a", 0, 0, 0], ["Fe", "2g", 0, 0, 0.2014], ["Fe", "2g", 0, 0, 0.4002], ["Ni", "1c", 0.5, 0.5, 0], ["Ni", "2e", 0, 0.5, 0.5], ["Ni", "2h", 0.5, 0.5, 0.1997], ["Ni", "2h", 0.5, 0.5, 0.4], ["Ni", "4i", 0, 0.5, 0.0994], ["Ni", "4i", 0, 0.5, 0.3002]], "relaxed_in": "r²SCAN", "starting_structure": "a calculated one from the Alexandria database"}, "values": {"filled_shells": {"V 3d": {"electrons_per_atom": 4.0, "centre_eV": -2.85, "lower_mark_eV": -4.9, "upper_mark_eV": -0.7}, "Fe 3d": {"electrons_per_atom": 6.6, "centre_eV": -3.87, "lower_mark_eV": -5.6, "upper_mark_eV": -1.5}, "Ni 3d": {"electrons_per_atom": 8.8, "centre_eV": -2.48, "lower_mark_eV": -4.4, "upper_mark_eV": -1.0}}, "states_at_the_fermi_level_per_eV_per_atom": 0.6, "mean_states_per_eV_per_atom_in_ranges_from_the_fermi_level": {"−1.5 to 0 eV": 1.17, "−0.3 to 0 eV": 0.52, "0 to 0.3 eV": 0.58, "0 to 1.5 eV": 1.05}, "shares_at_the_fermi_level_percent": {"Ni 3d": 73, "Fe 3d": 10, "V 3d": 6, "the rest": 11}, "states_at_the_fermi_level_per_eV_per_atom_of_its_element": {"V 3d": 0.72, "Fe 3d": 0.3, "Ni 3d": 0.58}}, "ground_state": {"method": "r²SCAN", "program": "our DFT code", "energy_above_hull_meV_per_atom": 12, "magnetic_order": "antiferromagnetic", "kind_of_order_is_decided_in_this_method": false}, "notes_on_the_results": {"notes": ["Within 1.5 eV of the Fermi level the density of states, per eV and atom and averaged over about 0.1 eV, is highest (2.97) at the lower end of that range. Within 1.5 eV of the Fermi level it is lowest (0.49) at −0.45 eV.", "The remaining notes are on the crystal's structure and ground state.", "The magnetic order is undecided, since the lowest states are too close to rank with confidence."]}, "run_times": {"this_property": ["Our DFT code, r²SCAN single point with density of states (40 atoms, 300 k-points, 1,083-point k-mesh for the density of states, spin-polarised): 8.4 min on 16 vCPUs (AMD EPYC)."]}}